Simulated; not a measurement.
{"formula": "BaBiTeO6", "space_group": "P312", "property": "Bader charges", "method": {"name": "r²SCAN, with Bader's analysis of the density", "program": "our DFT code", "known_error": "In our tests on over 100 crystals, our DFT code's and VASP's mean charges of an element differed by 0.01 e in the median, and by about 0.3 e at most, in perchlorates, where our DFT code's match a calculation with all the electrons."}, "notes": ["A Bader charge is not an oxidation state: in a salt it's usually smaller, and in an alloy it also counts how the atoms share the space.", "Our own script averages the atoms' charges, and gives any maximum of the density on a bond between two like atoms of a non-metal or metalloid to those atoms.", "Electrons between the atoms, as in an electride, count as an atom's unless the density has a maximum there.", "The values leave out spin–orbit coupling.", "The remaining notes are on the crystal's structure and ground state.", "Without a U, r²SCAN can turn an insulating oxide or halide with moments into a metal.", "r²SCAN can give a metal moments that are too large, or that the real one lacks, and can choose the wrong order.", "By the formula's charges, its Bi or Te has a partly filled s shell, so in the real crystal those ions may split into two valences, and have no moments. In our tests the lowest forms of BaBiO₃, SrBiO₃ and BiO₂ had two Bi sites and no moments."], "caution": "The crystal's structure or ground state is in some doubt; see the notes after the results.", "structure": {"cell": {"a": 5.614, "c": 5.653}, "sites": [["Ba", "1a", 0, 0, 0], ["Bi", "1d", "1/3", "2/3", 0.5], ["Te", "1f", "2/3", "1/3", 0.5], ["O", "6l", 0.3985, 0.0393, 0.6996]], "relaxed_in": "r²SCAN", "starting_structure": "a calculated one from the Alexandria database"}, "values": {"mean_charges_e": {"Ba": 1.71, "Bi": 2.21, "Te": 3.37, "O": -1.22}, "mean_basin_volumes_Å3": {"Ba": 26.7, "Bi": 16.4, "Te": 8.8, "O": 16.9}}, "ground_state": {"method": "r²SCAN", "program": "our DFT code", "energy_above_hull_meV_per_atom": 61, "magnetic_order": "ferromagnetic", "kind_of_order_is_decided_in_this_method": false}, "notes_on_the_results": {"notes": ["The remaining notes are on the crystal's structure and ground state.", "The magnetic order is undecided, since no order with opposed spins was tried."]}, "run_times": {"this_property": ["Our DFT code, r²SCAN single point with Bader charges (9 atoms, 9×9×9 k-mesh, spin-polarised): 19 s on 16 vCPUs (Intel Xeon)."]}}